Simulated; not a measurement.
{"formula": "GdTaO4", "space_group": "C2/c", "property": "vacancy", "of": {"defect": "O vacancy", "site": ["O", "8f", 0.2394, 0.4685, 0.2075], "charge": 0}, "method": {"name": "r²SCAN supercell, relaxed in a fixed cell", "program": "dft", "known_error": "In 25 pure metals the vacancy's energy was 0.3 eV from the measured one on average and up to 1.1 eV off, and O's in twelve oxides 0.8 eV and up to 1.9; no alloy or metallic compound was checked, and of magnetic compounds only two oxides, whose O vacancies were 0.3 and 0.9 eV too high."}, "notes": ["It is in an antiferromagnetic supercell of 72 atoms that repeats every 10.2 Å.", "In the compound the chemical potential of O is at most its element's, and wherever it is lower, the vacancy costs less by as much.", "Only the neutral defect was calculated, though in a crystal with a gap a charged one may cost less.", "An element's sites are numbered in the order in which the structure lists them.", "The values leave out spin–orbit coupling.", "The remaining notes are on the crystal's structure and ground state.", "In a wide-gap oxide of Ti, V, Nb, Ta, Mo or W, the gap in r²SCAN is typically 0 to 15% below the measured edge of absorption, by our tests.", "r²SCAN can choose the wrong magnetic order, or give one to a crystal that really has none."], "values": {"formation_energy_with_its_atom_put_in_its_element_eV": 6.35, "the_same_with_no_atom_moved_eV": 6.44, "element_as": "O₂ molecules", "change_of_net_moment_muB": 0.0}, "structure": {"cell": {"a": 7.052, "b": 11.092, "c": 5.087, "beta": 130.34}, "sites": [["Gd", "4e", 0, 0.1317, 0.25], ["Ta", "4e", 0, 0.6006, 0.25], ["O", "8f", 0.1547, 0.2917, 0.6607], ["O", "8f", 0.2394, 0.4685, 0.2075]], "relaxed_in": "r²SCAN", "starting_structure": "a calculated one from the Materials Project"}, "ground_state": {"method": "r²SCAN", "program": "dft", "energy_above_hull_meV_per_atom": 0, "magnetic_order": "antiferromagnetic"}, "notes_on_the_results": {"notes": ["Of the sites that DFT relaxed, the cheapest is O2.", "Relaxing moves the nearest atom, Ta, by 0.01 Å outwards.", "The crystal's gap in r²SCAN is 4.59 eV, and the vacancy leaves 2.0 electrons in it, about 2.7 eV above the valence band.", "A learned potential (PET-OMat) gave DFT its first guesses, and found no other low minimum by pushing the atoms around this vacancy. Also relaxed: O1, 0.32 eV higher (its largest move is O's 0.28 Å and its highest filled level lies about 2.9 eV above the valence band)."]}, "run_times": {"this_property": ["The learned potential PET-OMat, relaxations of a supercell with a vacancy (71 atoms, 2 defect positions): 47 s on 16 vCPUs (Intel Xeon).", "r²SCAN relaxation in a fixed cell, 4 runs (9 k-points, spin-polarised): from 7.9 min to 14 min (both of those: 71 atoms, 8 steps) on 16 vCPUs, summing to 44 min.", "r²SCAN single point, 4 runs (spin-polarised): from 31 s (12 atoms, 144 k-points) to 9.6 min (71 atoms, 24 k-points) on 16 vCPUs, summing to 17 min.", "r²SCAN single point (12 atoms, 54 k-points, spin-polarised): 18 s on 4 vCPUs (AMD EPYC).", "Together these used 16 vCPU-hours.", "Its runs, timed or not, include those on the perfect crystal, but not any shared ones behind its element's energy."]}}